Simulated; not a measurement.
{"formula": "ZnTa2O6", "space_group": "P4_2/mnm", "property": "band gap under pressure", "method": {"name": "r²SCAN, from cells of slightly less and more volume with the shape and atoms relaxed, at 0 K", "program": "dft", "known_error": "In our tests of r²SCAN on nine mostly stiff crystals without moments, the gap's dE/d ln V was on average 1.0 eV from the measured one and its dE/dP 7 meV per GPa, though a soft crystal's error per GPa can be many times that."}, "notes": ["The slopes leave out spin–orbit coupling, which can change them.", "The remaining notes are on the crystal's structure and ground state.", "In a wide-gap oxide of Ti, V, Nb, Ta, Mo or W, the gap in r²SCAN is typically 0 to 15% below the measured edge of absorption, by our tests."], "caution": "Some of these results are doubtful; see the notes after them.", "structure": {"cell": {"a": 4.739, "c": 9.189}, "sites": [["Zn", "2a", 0, 0, 0], ["Ta", "4e", 0, 0, 0.332], ["O", "4f", 0.3109, 0.3109, 0], ["O", "8j", 0.2957, 0.2957, 0.323]], "relaxed_in": "r²SCAN", "starting_structure": "a calculated one from the Materials Cloud three-dimensional crystals database, as copied in the data set Massive Atomic Diversity"}, "values": {"gap_slope_with_pressure_meV_per_GPa": null, "gap_slope_with_log_volume_eV": null, "least_direct_gap_slope_with_log_volume_eV": null, "hydrostatic_bulk_modulus_GPa": 205}, "ground_state": {"method": "r²SCAN", "program": "dft", "energy_above_hull_meV_per_atom": 7, "band_gap_eV": 3.45, "band_gap_with_spin_orbit_eV": 3.43, "magnetic_order": "none"}, "notes_on_the_results": {"notes": ["With 2% less and more volume (steps of 0.02 in ln V), and the shape and atoms relaxed, the pressure changes by +4.30 and −3.91 GPa, which is a bulk modulus of 205 GPa. Each 1% of volume changes a by 0.39% and c by 0.21%.", "The r²SCAN gap changes by +2 meV when squeezed and by −73 meV when stretched. Those make no single slope. The squeezed side alone gives a dE/d ln V of −0.08 eV and the stretched side −3.66, and neither counts as a result.", "The least direct gap changes by +2 meV when squeezed and by −73 meV when stretched. Those make no single slope. The squeezed side alone gives a dE/d ln V of −0.08 eV and the stretched side −3.66, and neither counts as a result.", "The remaining notes are on the crystal's structure and ground state.", "The crystal lies 7 meV per atom above another structure of this formula, a measured one (COD 2002311) in space group Pbcn."]}, "run_times": {"this_property": ["r²SCAN relaxation in a fixed cell, 5 runs (18 atoms, 192 k-points): from 7 s (1 step) to 20 s (5 steps) on 16 vCPUs, summing to 62 s.", "r²SCAN single point with band energies, 3 runs (18 atoms, 75 k-points, bands at 30 k-points): 7 to 8 s each on 4 vCPUs (AMD EPYC), summing to 23 s.", "Together these used 18 vCPU-minutes."]}}